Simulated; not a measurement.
{"formula": "TiIr2Zn", "space_group": "Fm-3m", "property": "orbital make-up of the electronic states", "method": {"name": "r²SCAN, with Löwdin's projections of the states", "program": "our DFT code", "known_error": "In our tests on 61 crystals, our DFT code and VASP agreed within 0.05 eV on a centre and 1 point on a share nine times in ten, but another choice of orbitals often changes a share by 10 to 60% of itself, and typically moves a centre by 0.1 eV, or by 0.3 for an early metal's d and 0.7 for a metal's p."}, "notes": ["Our DFT code projects the states on free atoms' orbitals, made orthogonal by Löwdin's method, and our own script averages over energy, so counts and shares are approximate.", "A shell's centre is the mean energy of the middle 80% of its filled states, over all its element's atoms, and its marks are the means around their 10% and 90% points. Its count includes its share of the bonds, so a formally empty shell has one too.", "In our tests against measurement (in arXiv:1505.05245 and arXiv:2007.11150), r²SCAN put the d states of Zn and Cd 1.6 to 3.2 eV too high.", "Energies are from the Fermi level, and states are counted down to −12 eV, or −17 for Ti 3d and Zn 3d. A shell may have gaps between its marks, so its centre is a mean and needn't be a level. Weight in a distant band can pull a mark far out, and the centre too.", "Densities of states are of both spins, and are converged to about 5%, except beside narrow peaks and in dips. Those at the Fermi level are averaged over about 0.1 eV, so beside a steep edge they take in its tail.", "The rest of the states lies in shells that aren't named, such as most elements' outer s, or in no orbital, as between the atoms. Most metals' empty p shells aren't projected on, so their neighbours' counts and shares take in part of that weight.", "These states are calculated without spin–orbit coupling, which would split Ir 5d."], "structure": {"cell": {"a": 6.081}, "sites": [["Ti", "4a", 0, 0, 0], ["Ir", "8c", 0.25, 0.25, 0.25], ["Zn", "4b", 0.5, 0.5, 0.5]], "relaxed_in": "r²SCAN", "starting_structure": "a calculated one from the Open Quantum Materials Database"}, "values": {"filled_shells": {"Ti 3d": {"electrons_per_atom": 2.9, "centre_eV": -3.49, "lower_mark_eV": -6.3, "upper_mark_eV": -1.3}, "Ir 5d": {"electrons_per_atom": 8.1, "centre_eV": -3.7, "lower_mark_eV": -6.2, "upper_mark_eV": -1.9}, "Zn 3d": {"electrons_per_atom": 10.0, "centre_eV": -7.74, "lower_mark_eV": -8.0, "upper_mark_eV": -6.4}}, "states_at_the_fermi_level_per_eV_per_atom": 0.076, "mean_states_per_eV_per_atom_in_ranges_from_the_fermi_level": {"−1.5 to 0 eV": 0.22, "−0.3 to 0 eV": 0.035, "0 to 0.3 eV": 0.27, "0 to 1.5 eV": 0.94}, "shares_at_the_fermi_level_percent": {"Ir 5d": 78, "Ti 3d": 15, "the rest": 6}, "states_at_the_fermi_level_per_eV_per_atom_of_its_element": {"Ti 3d": 0.046, "Ir 5d": 0.12, "Zn 3d": 0.001}}, "ground_state": {"method": "r²SCAN", "program": "our DFT code", "energy_above_hull_meV_per_atom": 0, "magnetic_order": "none"}, "notes_on_the_results": {"notes": ["Within 1.5 eV of the Fermi level the density of states, per eV and atom and averaged over about 0.1 eV, is highest (1.46) at the upper end of that range. Within 1.5 eV of the Fermi level it is lowest (0.032) at −0.15 eV."]}, "run_times": {"this_property": ["Our DFT code, r²SCAN single point with density of states (4 atoms, 10×10×10 k-mesh, 19×19×19 k-mesh for the density of states): 11 s on 4 vCPUs (AMD EPYC)."]}}